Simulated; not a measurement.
{"formula": "Sr2Ag4Al3", "space_group": "Fmmm", "property": "plasma frequency and Fermi velocity", "method": {"name": "r²SCAN", "program": "The DFT code and BoltzTraP2 26.3.1", "known_error": "In our tests on 28 metals, its plasma frequencies missed the measured ones by 13% in the median and were mostly too high, most of all in the magnets Fe and FeSn, at 1.7 and 2.6 times the measured."}, "notes": ["BoltzTraP2 interpolated the bands from 3780 irreducible k-points. The sums over the Fermi surface are at 300 K, without spin–orbit coupling. The plasma frequency is Drude's, unscreened. All electrons are taken to have one mean free path λ, which isn't calculated. Correlations that make electrons heavier are left out."], "values": {"plasma_frequency_eV": 4.44, "rms_fermi_velocity_1e5_m_per_s": 5.83, "resistivity_times_mean_free_path_1e-16_ohm_m2": 16.1, "lowest_plasma_frequency_eV": 4.3, "highest_plasma_frequency_eV": 4.61, "resistivity_times_mean_free_path_along_best_axis_1e-16_ohm_m2": 15.5, "resistivity_times_mean_free_path_along_worst_axis_1e-16_ohm_m2": 16.4}, "structure": {"cell": {"a": 5.523, "b": 9.929, "c": 14.149}, "sites": [["Sr", "8i", 0, 0, 0.3601], ["Ag", "16m", 0, 0.1797, 0.1628], ["Al", "4a", 0, 0, 0], ["Al", "8e", 0.25, 0.25, 0]], "relaxed_in": "r²SCAN", "starting_structure": "a calculated one from the Alexandria database"}, "ground_state": {"method": "r²SCAN", "program": "dft", "energy_above_hull_meV_per_atom": 78, "magnetic_order": "none"}, "notes_on_the_results": {"notes": ["The plasma frequency is 4.61 eV along c, 4.41 along b and 4.30 along a, with a root mean square of 4.44. On their own k-mesh, these sums have 0.48 states per eV and atom at the Fermi level.", "The resistivity times λ is 15.5 × 10⁻¹⁶ Ω m² along b, 16.2 along c and 16.4 along a, with a harmonic mean of 16.1."]}, "run_times": {"this_property": ["r²SCAN single point with band energies, 11 runs (9 atoms, 240 k-points): from 10 s (bands at 90 k-points) to 25 s (bands at 1,260 k-points) on 16 vCPUs (AMD EPYC), summing to 3.2 min.", "BoltzTraP2, band interpolation and Boltzmann transport, 4 runs (9 atoms, 5 bands): from 5 s (90 irreducible k-points) to 18 s (1,323 irreducible k-points) on 4 vCPUs (Intel Xeon), summing to 42 s.", "BoltzTraP2, band interpolation and Boltzmann transport (9 atoms, 5 bands, 3,780 irreducible k-points): 41 s on 32 vCPUs (Intel Xeon).", "Together these used 76 vCPU-minutes."]}}